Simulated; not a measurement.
{"formula": "Y5Si3", "space_group": "I4/mcm", "property": "plasma frequency and Fermi velocity", "method": {"name": "r²SCAN", "program": "The DFT code and BoltzTraP2 26.3.1", "known_error": "In our tests on 28 metals, its plasma frequencies missed the measured ones by 13% in the median and were mostly too high, most of all in the magnets Fe and FeSn, at 1.7 and 2.6 times the measured."}, "notes": ["BoltzTraP2 interpolated the bands from 150 irreducible k-points. The sums over the Fermi surface are at 300 K, without spin–orbit coupling. The plasma frequency is Drude's, unscreened. All electrons are taken to have one mean free path λ, which isn't calculated. Correlations that make electrons heavier are left out.", "These are the figures of the magnetic order that is given, and can change much with that order.", "The remaining notes are on the crystal's structure and ground state.", "r²SCAN can give a metal moments that are too large, or that the real one lacks, and can choose the wrong order."], "structure": {"cell": {"a": 11.4, "c": 5.974}, "sites": [["Y", "4b", 0, 0.5, 0.25], ["Y", "16k", 0.0818, 0.2116, 0], ["Si", "4a", 0, 0, 0.25], ["Si", "8h", 0.1588, 0.6588, 0]], "relaxed_in": "r²SCAN", "starting_structure": "a calculated one from the Alexandria database"}, "values": {"plasma_frequency_eV": 1.9, "rms_fermi_velocity_1e5_m_per_s": 2.28, "resistivity_times_mean_free_path_1e-16_ohm_m2": 36.8, "lowest_plasma_frequency_eV": 1.66, "highest_plasma_frequency_eV": 2.32, "resistivity_times_mean_free_path_along_best_axis_1e-16_ohm_m2": 29.7, "resistivity_times_mean_free_path_along_worst_axis_1e-16_ohm_m2": 41.9, "spin_polarisation_of_current_percent": 0}, "ground_state": {"method": "r²SCAN", "program": "dft", "energy_above_hull_meV_per_atom": 73, "magnetic_order": "ferromagnetic"}, "notes_on_the_results": {"notes": ["The plasma frequency is 1.66 eV in the ab plane and 2.32 along c, with a root mean square of 1.90.", "The resistivity times λ is 41.9 × 10⁻¹⁶ Ω m² in the ab plane and 29.7 along c, with a harmonic mean of 36.8.", "The mean plasma frequency is 1.35 eV for the majority spin and 1.34 eV for the minority spin, which add in squares. In these sums the two spins have 0.49 and 0.15 states per eV and atom, with root-mean-square velocities of 1.85 and 3.30 × 10⁵ m/s. With one relaxation time, the current's spin polarisation is 0%.", "The remaining notes are on the crystal's structure and ground state.", "The crystal lies 73 meV per atom above another structure of this formula, one from the Materials Project in space group P6_3/mcm."]}, "run_times": {"this_property": ["r²SCAN single point with band energies, 5 runs (16 atoms, 320 k-points, spin-polarised): from 34 s (bands at 29 k-points) to 75 s (bands at 320 k-points) on 16 vCPUs (AMD EPYC), summing to 4.3 min.", "BoltzTraP2, band interpolation and Boltzmann transport, 3 runs (16 atoms): from 4 s (14 bands, 29 irreducible k-points) to 5 s (14 bands, 150 irreducible k-points) on 4 vCPUs (AMD EPYC), summing to 13 s.", "Together these used 70 vCPU-minutes."]}}